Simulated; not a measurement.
{"step": "Ir(CH3)(CO)3* → Ir(CO)3* + CH3*", "face": "IrAl(110)", "about": "Part of a network of reactions for the thermal atomic layer deposition of IrAl on itself. The slab was cut from the crystal at rev-vdW-DF2's lattice (a = 3.006 Å), and is 6.5 Å thick, with its lowest 50% of atoms held and Al and Ir outermost. In rev-vdW-DF2 it had the lowest surface energy, by only 1 to 3%, of 8 endings of 5 low-index faces that aren't polar, each in its smallest cell, at chemical potentials midway between those of the film's equilibria with its two neighbouring solids. In rev-vdW-DF2's tests of this slab with Cl, CO and an adatom, a finer k-mesh than the energies' moved an energy of adsorption by up to 0.04 eV (2.2%), a wider cell (where the site was the same) by 0.02 eV (1.0%), and more held layers by 0.08 eV (4.1%), where the percentages are of those energies' mean size.", "method": "Plane-wave PAW DFT in our DFT code. rev-vdW-DF2 made the structures and vibrations, from starts that learned potentials proposed, and r²SCAN+rVV10, optB88-vdW and RPBE are single points on those structures. optB88-vdW is close kin to rev-vdW-DF2, so their agreement shows little, and RPBE has no dispersion, so it binds large fragments too weakly. A star marks what is adsorbed. Each fragment is alone in its cell on a clean face, where a film that grows is crowded and rough. Energies are electronic, with no zero-point energy unless they say so. The slab is Al32Ir32, with its lowest 32 atoms held, in a cell of 1.02 nm² by 25 Å, with a dipole correction. Its k-mesh is 2×2 shifted for structures and 3×3 for energies, which are extrapolated from a Gaussian smearing of 0.2 eV. Each energy had a search for lower electronic states. rev-vdW-DF2's also tested for a magnet, and the other methods have spin only where it found one. Wavenumbers are with the slab held still, so by the reduced mass the stretch of a bond to one of its atoms is too low, by up to about half where that atom is much the lighter. Reactants and products are each at their lowest found, and apart, from runs that aren't among those timed here. Atoms count as bonded within 1.22 times the sum of their covalent radii plus 0.1 Å, and hollows of different stacking aren't told apart.", "search": "The learned potential PET-MAD began 18 scans and 40 guesses with the bonds half made, and refined the lowest, which it also tried at 24 other places. Another learned potential climbed from 32 copies of the lowest tops. DFT tried 2 of the lowest paths, and a lower one may exist. Moves between sites and conformers are taken to be faster than the step. One calculator jumped between all these structures, which is the likely cause of any warning on its trajectory's energy.", "known_errors": ["Against 15 barriers of small molecules on Ru, Rh, Ir and NiAl, derived from measurements (three are those of functionals that match molecular beams, one of them RPBE), the mean absolute error was 0.41 eV (46% of the mean size) in rev-vdW-DF2, 0.50 (55%) in r²SCAN+rVV10, 0.35 (39%) in optB88-vdW and 0.16 (18%) in RPBE. On average rev-vdW-DF2 put the 7 from the gas 0.56 eV (77%) too low, the 5 splittings on the surface 0.29 eV (31%) too low and the 3 recombinations 0.28 eV (22%) too high. In rev-vdW-DF2, 29 differences between them of over 0.2 eV (0.87 on average) were 58% off, and 86% had the right sign. So rev-vdW-DF2 missed our pass mark (0.2 eV and 25%, with differences under 50% off and 85% right in sign). RPBE met it. Trends between faces are barely tested. No measured case had a halogen, a precursor or a large ligand, or was on Mo or a silicide.", "In all 26 whole reactions that were checked against tabulated enthalpies (of metal halides, carbonyls and RuO₄), all four methods put the way from the gaseous precursor to the film too far uphill, by a mean 1.6 to 1.9 eV a molecule (47% to 57% of the mean size). Their spread doesn't show this error, and how it's shared among the steps is unknown.", "A random 162 steps were searched again on PET-MAD alone, about three times as hard and from another seed. In rev-vdW-DF2 its top was over 0.1 eV lower (about 14% of a typical barrier) in 24, and that much higher in 11. Only 10 of the lower ones were converged saddles that lead to the products, and those were at most 0.5 eV lower.", "As a test of the program alone, VASP made r²SCAN+rVV10 single points on the same structures for 1099 steps of smaller fragments without spin. Its barriers differed from our DFT code's by a mean 0.004 eV (0.6% of their mean size), and by at most 0.03."], "outcome": "The top is a saddle that was converged on DFT's forces, with a negative curvature along its mode. DFT relaxations from its two sides gave the structures before and after it. Those could stop at 0.05 eV/Å, so either may be a shelf and no true minimum.", "top_above_the_reactants_eV": {"rev-vdW-DF2": 1.02, "r²SCAN+rVV10": 1.1, "optB88-vdW": 1.04, "RPBE": 1.23, "range": "0.21 eV, 19% of their mean size (0.08 eV without RPBE)"}, "reaction_energy_eV": {"rev-vdW-DF2": -0.18, "r²SCAN+rVV10": -0.1, "optB88-vdW": -0.16, "RPBE": -0.19, "range": "0.09 eV, 57% of their mean size (0.08 eV without RPBE)", "signs": "agree"}, "rates": {"about": "By transition-state theory, at kT/h over the highest in free energy of the top and the two sides, with no tunnelling, diffusion or count of equivalent paths. Where two fragments meet, a constant is per site, and is to be multiplied by both coverages. The adsorbate's atoms vibrate harmonically on a rigid slab, with imaginary modes and those under 50 cm⁻¹ raised to that, which understates the entropy of what is loosely bound.", "°C": [200, 300, 400], "forward": {"rev-vdW-DF2_zero_point_change_to_the_top_eV": -0.1, "rev-vdW-DF2_prefactor_over_the_top_at_300_°C_per_s": "5.1e+12", "log10_rate_constant_per_s": {"rev-vdW-DF2": [2.8, 4.6, 5.9], "r²SCAN+rVV10": [2.0, 3.9, 5.3], "optB88-vdW": [2.7, 4.5, 5.7], "RPBE": [0.6, 2.7, 4.3], "range": [2.2, 1.9, 1.6], "range_without_RPBE": [0.8, 0.7, 0.6]}}, "backward": {"rev-vdW-DF2_zero_point_change_to_the_top_eV": -0.07, "rev-vdW-DF2_prefactor_over_the_top_at_300_°C_per_s": "7.2e+11", "log10_rate_constant_per_s": {"rev-vdW-DF2": [-0.2, 1.9, 3.4], "r²SCAN+rVV10": [-0.2, 1.9, 3.4], "optB88-vdW": [-0.2, 1.9, 3.4], "RPBE": [-2.6, 0.0, 1.7], "range": [2.4, 1.9, 1.7], "range_without_RPBE": [0.0, 0.0, 0.0]}}}, "in_rev-vdW-DF2": {"apart": {"Ir(CH3)(CO)3*": "Ir to 1 Al and 2 Ir; C to 1 Ir (×2)", "Ir(CO)3*": "Ir to 2 Al and 2 Ir; C to 1 Ir (×2)", "CH3*": "C to 1 Ir"}, "along_the_path": {"before": {"eV_against_the_top_on_the_structures_mesh": -0.69, "parting_Ir1–C2_Å": 2.19, "bonded": "Ir to 2 Al and 2 Ir; C to 1 Ir (×2)"}, "top": {"eV_against_the_top_on_the_structures_mesh": 0.0, "parting_Ir1–C2_Å": 2.63, "bonded": "Ir to 2 Al and 2 Ir; C to 1 Al; C to 1 Ir (×2)"}, "after": {"eV_against_the_top_on_the_structures_mesh": -1.2, "parting_Ir1–C2_Å": 4.01, "bonded": "Ir to 2 Al and 2 Ir; C to 1 Ir (×3)"}}, "at_the_top": {"bonds_to_the_slab_Å": {"Ir1–Al(s)": [2.4, 2.59], "Ir1–Ir(s)": [2.83, 2.88], "C2–Al(s)": [2.2], "C6–Ir(s)": [2.05], "C8–Ir(s)": [2.04]}, "own_bonds_Å": {"Ir1–C6": 2.1, "C6–O7": 1.18, "Ir1–C8": 2.09, "C8–O9": 1.18, "Ir1–C10": 1.89, "C10–O11": 1.15}, "bader_charge_e": -1.49, "bader_charges_e": {"Ir1": -0.28, "C2": -0.57, "C6": 0.8, "O7": -1.09, "C8": 0.79, "O9": -1.1, "C10": 0.96, "O11": -1.1}, "work_function_eV": {"clean": 5.22, "with_it": 5.59}, "d_band_centre_of_the_bonded_atoms_when_clean_eV": -1.69, "largest_move_of_a_slab_atom_Å": 0.23, "wavenumbers_cm-1": "205i 46 50 65 68 88 93 135 167 212 220 256 279 327 378 387 413 435 445 477 485 511 528 560 1127 1331 1341 1782 1810 2007 2785 2834 2992", "structure_Å": "Ir1 0.00 0.00 1.78; C2 1.16 2.34 2.08; H3 0.71 1.85 2.97; H4 2.24 2.44 2.27; H5 0.67 3.34 2.09; C6 1.91 -0.86 1.95; O7 2.64 -1.02 2.87; C8 -1.63 1.29 1.92; O9 -2.21 1.79 2.82; C10 -0.65 -1.13 3.14; O11 -1.08 -1.88 3.91; Al(s) 1.16 1.52 0.04; Al(s) -0.81 -1.28 -0.09; Ir(s) -1.61 1.35 -0.12; Ir(s) 1.93 -1.07 -0.08"}}, "run_times": ["a search for a fragment's poses with the learned potential PET-MAD (75 atoms): 603 s on 16 vCPUs (Intel Xeon).", "a search for a step's saddles with the learned potential PET-MAD (75 atoms): 1,108 s on 16 vCPUs (AMD EPYC).", "rev-vdW-DF2 search for a saddle and its ends in our DFT code, with the learned potential PET-MAD choosing the steps (75 atoms): 617 s on 16 vCPUs (AMD EPYC).", "rev-vdW-DF2 relaxation of a slab in our DFT code (64 atoms): 18 s on 16 vCPUs (AMD EPYC).", "rev-vdW-DF2 single point on a slab in our DFT code, with a search for lower electronic states, 3 runs (64 to 75 atoms): 13 to 181 s each on 16 vCPUs (AMD EPYC).", "r²SCAN+rVV10 single point on a slab in our DFT code, with a search for lower electronic states, 2 runs (64 to 75 atoms): 79 to 95 s each on 16 vCPUs (AMD EPYC).", "optB88-vdW single point on a slab in our DFT code, with a search for lower electronic states, 2 runs (64 to 75 atoms): 30 to 49 s each on 16 vCPUs (AMD EPYC).", "RPBE single point on a slab in our DFT code, with a search for lower electronic states, 2 runs (64 to 75 atoms): 19 to 38 s each on 16 vCPUs (AMD EPYC).", "searches for saddles and their ends with a learned potential, and not DFT (75 atoms): 26 s on one shared H100.", "rev-vdW-DF2 force constants of an adsorbate by finite differences in our DFT code, 2 runs (75 atoms): 327 to 374 s each on 16 vCPUs (AMD EPYC)."]}